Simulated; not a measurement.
{"formula": "Ga3AlN4", "space_group": "Pm", "property": "point defect", "of": {"defect": "Si on Al's site"}, "method": {"name": "HSE06 supercell at one k-point, with the atoms held where r²SCAN left them after a search in PBEsol, and corrected for its size", "program": "VASP 6.6.1, with our DFT code for the band gap and the permittivities, and pydefect 0.10.1 for the correction", "known_error": "Twenty donors' levels were 0.13 eV from measured ones on average, but the eight deeper than 0.1 eV were 0.3 off and the worst 1.2."}, "notes": ["Charges from +1 to −1 were calculated, in a supercell of 64 atoms whose images lie 9.8 Å apart. There, at one mean-value k-point, away from Γ, VASP relaxed nine defect structures with PBEsol, and then, with r²SCAN, the best at each charge that the defect held. A relaxation stops, often at its first step in the second functional, once it is predicted to gain under 4 meV more in the first or 8 meV in the second, and that gain is counted. One that runs out of steps may have up to 50 meV left. The size correction (after Kumagai and Oba) uses a static permittivity of 9.0 to 10.1 by axis.", "Only the nearest neighbours are listed, so longer bonds may be left out.", "The remaining notes are on the crystal's structure and ground state.", "The gap in r²SCAN is typically 20 to 30% too narrow, by our tests."], "caution": "Some of these results are doubtful; see the notes after them.", "structure": {"cell": {"a": 5.139, "b": 3.163, "c": 5.477, "beta": 90.04}, "sites": [["Ga", "1a", 0, 0, 0], ["Ga", "1a", 0.4994, 0, 0.6653], ["Ga", "1b", 0.0001, 0.5, 0.4964], ["Al", "1b", 0.4987, 0.5, 0.1642], ["N", "1a", 0.3819, 0, 0.0055], ["N", "1a", 0.879, 0, 0.6653], ["N", "1b", 0.3798, 0.5, 0.4909], ["N", "1b", 0.8675, 0.5, 0.1642]], "relaxed_in": "r²SCAN", "starting_structure": "a calculated one from the Materials Project"}, "values": {"host_band_gap_eV": 3.72, "stable_charges": [1, 0], "transition_levels": [{"charges": "+1/0", "above_valence_band_eV": 3.68, "below_conduction_band_eV": 0.04, "kind": "shallow donor"}]}, "ground_state": {"method": "r²SCAN", "program": "our DFT code", "energy_above_hull_meV_per_atom": 4, "magnetic_order": "none"}, "notes_on_the_results": {"notes": ["VASP then ran HSE06 on two of the defect's structures and on the perfect cell, with the atoms held. Those are the states that were stable in r²SCAN or might become so, and the hybrid hasn't tested any other charge. The valence-band top is the perfect cell's highest level, moved by r²SCAN's step from its k-point to the true top, and the gap of 3.7 eV is HSE06's by our DFT code.", "As the Fermi level rises through the gap, the defect's charge goes from +1 to 0. (+1/0) is shallow: no deeper state of its electron was found, and a hydrogen-like model with a calculated band mass of 0.23 free-electron masses binds it by roughly 0.035 eV. No negative state was found to be stable in the gap.", "Counting from the valence-band top, the study from r²SCAN's energies, in the same gap, has (+1/0) shallow, about 0.035 eV from the conduction-band bottom by a hydrogen-like model.", "At a charge of +1, it has 4 N at 1.79 Å, where Al had 4 N at 1.90 Å.", "In HSE06 some of the charge is in a band at a charge of 0, so that state is left out.", "At a charge of −1 the extra electrons spread widely from each of the search's usual starting structures that settled in PBEsol, whose conduction band lies too low. So four distorted starting structures were relaxed again at a k-point where that band lies 0.79 eV higher. The lowest structure that kept those electrons localised was relaxed in r²SCAN at the usual k-point, and kept them there too.", "These further numbers aren't settled. A state at a charge of 0 isn't counted, since some of the charge is in a band. If it is counted, then by HSE06's own states, at +1 and 0, (+1/0) lies 0.75 eV inside the conduction band. The energy of so spread an electron depends on the cell. At its one k-point, the perfect crystal's lowest empty level lies 1.23 eV above the conduction-band bottom, and the electron gains up to 0.18 eV by exchange with itself.", "A shallow level's depth isn't the hybrid's own, since the model takes its mass and permittivity from the study in r²SCAN. HSE06 often makes so wide a gap too narrow, by a few tenths of an eV or, in the widest, by over 2 eV, so levels may lie further from one edge or both than is given, and one just inside the true gap may be missed.", "The remaining notes are on the crystal's structure and ground state.", "An estimate puts this formula's other structure higher. It rests on a stored DFT result in our DFT code's r²SCAN."]}, "run_times": {"this_property": ["Our DFT code, r²SCAN single point (8 atoms, 90 k-points): 5 s on 4 vCPUs (AMD EPYC 9R45).", "Our DFT code, HSE06 single point with band energies (8 atoms, 108 k-points, bands at 1 k-point): 26 s on 16 vCPUs (Intel Xeon).", "Our DFT code, r²SCAN single point with band energies (8 atoms, 216 k-points, bands at 4 k-points): 6 s on 4 vCPUs (AMD EPYC 9R45).", "Our DFT code, r²SCAN DFPT Γ-point phonons, permittivity and Born charges with their ground state (8 atoms, 168 k-points, further k-points of its own for the field's response): 50 s on 4 vCPUs (Intel Xeon Platinum 8488C).", "pydefect, finite-size charge corrections, 10 runs: 2 s each on 4 vCPUs, summing to 20 s.", "Its runs, timed or not, include those on the perfect crystal, and the semilocal search for the defect's structures."]}}